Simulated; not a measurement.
{"formula": "CuPdSbS3", "space_group": "P2_12_12_1", "property": "point defect", "of": {"defect": "Mg on Cu's site"}, "method": {"name": "HSE06 supercell at one k-point, with the atoms held where r²SCAN left them after a search in PBEsol, and corrected for its size", "program": "VASP 6.6.1, with our DFT code for the band gap and the permittivities, and pydefect 0.10.1 for the correction"}, "notes": ["Charges from +1 to −1 were calculated, in a supercell of 96 atoms whose images lie 12.6 Å apart. There, at one mean-value k-point, away from Γ, VASP relaxed ten defect structures with PBEsol, and then, with r²SCAN, the best at each charge that the defect held. A relaxation stops, often at its first step in the second functional, once it is predicted to gain under 4 meV more in the first or 8 meV in the second, and that gain is counted. One that runs out of steps may have up to 50 meV left. The size correction (after Kumagai and Oba) uses a static permittivity of 20 to 29 by axis.", "Only the nearest neighbours are listed, so longer bonds may be left out.", "A shallow level's depth isn't the hybrid's own, since the model takes its mass and permittivity from the study in r²SCAN.", "The remaining notes are on the crystal's structure and ground state.", "r²SCAN puts Cu's and Ag's filled d levels too high, so such a compound's gap is typically 0.6 to 1.1 eV too narrow, and can close."], "caution": "Some of these results are doubtful; see the notes after them.", "structure": {"cell": {"a": 5.013, "b": 7.557, "c": 12.714}, "sites": [["Cu", "4a", 0.0266, 0.1184, 0.4361], ["Pd", "4a", 0.0059, 0.6303, 0.7508], ["Sb", "4a", 0.0417, 0.1241, 0.1278], ["S", "4a", 0.2203, 0.1284, 0.9134], ["S", "4a", 0.2284, 0.6295, 0.9161], ["S", "4a", 0.2491, 0.379, 0.7054]], "relaxed_in": "r²SCAN", "starting_structure": "a calculated one from the Open Quantum Materials Database"}, "values": {"host_band_gap_eV": 1.34, "stable_charges": [1, 0], "further_charges_may_be_stable": true, "transition_levels": [{"charges": "+1/0", "above_valence_band_eV": 1.33, "below_conduction_band_eV": 0.02, "kind": "shallow donor"}]}, "ground_state": {"method": "r²SCAN", "program": "our DFT code", "energy_above_hull_meV_per_atom": 0, "magnetic_order": "none"}, "notes_on_the_results": {"notes": ["VASP then ran HSE06 on two of the defect's structures and on the perfect cell, with the atoms held. Those are the states that were stable in r²SCAN or might become so, and the hybrid hasn't tested any other charge. The valence-band top is the perfect cell's highest level, moved by r²SCAN's step from its k-point to the true top, and the gap of 1.3 eV is HSE06's by our DFT code. These values leave out spin–orbit coupling, which narrows the ground state's gap by 0.03 eV.", "As the Fermi level rises through the gap, the defect's charge goes from +1 to 0. (+1/0) is shallow: no deeper state of its electron was found, and a hydrogen-like model with a calculated band mass of 0.63 free-electron masses binds it by roughly 0.016 eV. No negative state was found to be stable in the gap.", "Counting from the valence-band top, the study from r²SCAN's energies, in the same gap, has (+1/0) shallow, about 0.016 eV from the conduction-band bottom by a hydrogen-like model.", "At a charge of +1, it has 4 S at 2.41 Å, where Cu had 4 S at 2.28 Å.", "This method can miss carriers that trap themselves on low-spin Co in its oxides, so it may miss one on Pd here, and a shallow level may in truth be deep. At a charge of −1 the extra electrons spread widely from each of the search's usual starting structures that settled in PBEsol, whose conduction band lies too low. So four distorted starting structures were relaxed again at a k-point where that band lies 0.14 eV higher. None gave a settled structure with those electrons localised in the gap. A DX centre isn't ruled out."], "on_the_method": {"known_error": "Twenty donors' levels were 0.13 eV from measured ones on average, but the eight deeper than 0.1 eV were 0.3 off and the worst 1.2."}}, "run_times": {"this_property": ["Our DFT code, r²SCAN single point (24 atoms, 24 k-points): 25 s on 4 vCPUs (Intel Xeon 6975P-C).", "Our DFT code, HSE06 single point with band energies (24 atoms, 54 k-points, bands at 3 k-points): 5.2 min on 32 vCPUs (Intel Xeon).", "Our DFT code, r²SCAN single point with band energies (24 atoms, 48 k-points, bands at 4 k-points): 47 s on 4 vCPUs (Intel Xeon).", "Our DFT code, r²SCAN DFPT Γ-point phonons, permittivity and Born charges with their ground state (24 atoms, 96 k-points, further k-points of its own for the field's response): 9.1 min on 16 vCPUs (Intel Xeon).", "pydefect, finite-size charge corrections, 10 runs: 2 to 4 s each on 4 vCPUs (AMD EPYC), summing to 23 s.", "Its runs, timed or not, include those on the perfect crystal, and the semilocal search for the defect's structures."]}}